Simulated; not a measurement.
{"formula": "LaCu3Te3", "space_group": "R-3", "property": "relaxed structure and formation energy", "method": {"name": "r²SCAN+rVV10", "program": "dft"}, "notes": ["A learned potential took the relaxation's first steps, and DFT finished it. No distortion of lower symmetry was looked for, except any that an order of spins or orbitals brings, so the crystal may be unstable against one.", "The values with spin–orbit coupling rest on a further run, with no atom moved. All the others leave it out.", "The hull is built from a list of measured and predicted phases of these elements, in the same method. Most of those were relaxed by a learned potential and then loosely by DFT, which in a few left the potential's cell as it was.", "In our tests the cohesive energies of 22 transition metals missed by 0.4 eV per atom on average, and a compound carries its elements' errors in proportion.", "The formation energy is relative to double hcp La, fcc Cu and trigonal Te.", "r²SCAN+rVV10 puts Cu's and Ag's filled d levels too high, so such a compound's gap is typically 0.6 to 1.1 eV too narrow, and can close.", "With spin–orbit coupling a gap in r²SCAN+rVV10 is usually too narrow, so it needn't be nearer the real one than the gap without."], "values": {"formation_energy_eV_per_atom": -0.657, "energy_above_hull_meV_per_atom": 74, "cohesive_energy_eV_per_atom": 4.1, "band_gap_eV": 0.83, "gap_is_direct": false, "least_direct_gap_eV": 1.31, "density_g_per_cm3": 6.78, "volume_Å3_per_atom": 24.93, "magnetic_order": "none", "formation_energy_with_spin_orbit_eV_per_atom": -0.649, "band_gap_with_spin_orbit_eV": 0.67, "least_direct_gap_with_spin_orbit_eV": 1.14, "dimensions_of_bonding": 3, "is_polar": false, "nearest_neighbours_Å": {"Cu–Te": 2.58, "La–Te": 3.18}, "neighbours": {"La": "6 Te (3 at 3.18 and 3 at 3.19 Å) and 6 Cu (3 at 3.56 and 3 at 3.65 Å) [LaTe₆ octahedron, angles 88 to 95°]", "Cu": "4 Te at 2.58 to 2.68 Å, 3 Cu (2 at 2.99 and 1 at 3.34 Å) and 2 La at 3.56 and 3.65 Å [CuTe₄ tetrahedron, angles 100 to 118°]", "Te": "4 Cu at 2.58 to 2.68 Å and 2 La at 3.18 and 3.19 Å"}, "lowest_mixture_of_other_formulas": [{"formula": "LaTe2", "space_group": "P4bm", "share_of_atoms": 0.429, "formation_energy_eV_per_atom": -1.642, "structure_is_from": "the Materials Project"}, {"formula": "Cu7Te4", "space_group": "P-3m1", "share_of_atoms": 0.393, "formation_energy_eV_per_atom": -0.071, "structure_is_from": "OQMD"}, {"formula": "Cu", "share_of_atoms": 0.179}], "energy_above_that_mixture_meV_per_atom": 74}, "structure": {"cell": {"a": 7.476, "c": 21.628}, "sites": [["La", "6c", 0, 0, 0.166], ["Cu", "18f", 0.0087, 0.3623, 0.6241], ["Te", "18f", 0.0025, 0.3155, 0.4128]], "relaxed_in": "r²SCAN+rVV10", "before_relaxation": {"source": "a calculated one from the Alexandria database", "space_group": "R-3", "cell": {"a": 7.57, "c": 21.695}, "sites": [["La", "6c", 0, 0, 0.1658], ["Cu", "18f", 0.0085, 0.3614, 0.6229], ["Te", "18f", 0.0026, 0.3168, 0.4132]]}}, "notes_on_the_results": {"notes": ["Through its 6 Te, La shares edges with 3 La and 6 Cu, and corners with 12 Cu. Through its 4 Te, Cu shares edges with 2 La and 3 Cu, and corners with 4 La and 6 Cu (Cu–Te–Cu 103 to 122°).", "Another structure of this formula, one built by analogy with a form of ErCu₃Te₃, in space group Pnnm, lies 35 meV per atom above the crystal.", "No moments survive from a start with parallel spins.", "The band gap is indirect, from Γ to the zone-boundary point k = (0.5, 0, 0.5). The least direct gap lies at Γ. Here k is in the reciprocal axes of the conventional cell."], "on_the_method": {"known_error": "On compounds with a large volume per atom in our tests, it missed measured formation enthalpies by 0.06 eV per atom and volumes by 1.7% on average. Its competing phases and elements may have used any of our builds. Put on one zero, their energies agreed within 0.13 meV per atom in nine of ten, but about one magnetic run in fifty ended in another state."}}, "run_times": {"relaxation_and_ground_state": ["The learned potential PET-MAD, first guess at the structure, which DFT may not use (14 atoms): 13 s on 4 vCPUs (AMD EPYC).", "r²SCAN+rVV10 single point, 3 runs (14 atoms): from 12 s (50 k-points) to 24 s (3×3×3 k-mesh, spin-polarised) on 4 vCPUs (AMD EPYC), summing to 57 s.", "r²SCAN+rVV10 single point (14 atoms, 128 k-points): 14 s on 16 vCPUs (Intel Xeon).", "r²SCAN+rVV10 relaxation, 2 runs (14 atoms): 6 s (3×3×3 k-mesh, 6 steps) and 8 s (4×4×4 k-mesh, 2 steps) on 16 vCPUs (AMD EPYC).", "r²SCAN+rVV10 single point with band energies, 3 runs (14 atoms, 81 k-points): from 12 s (bands at 41 k-points) to 15 s (bands at 81 k-points) on 16 vCPUs (AMD EPYC), summing to 39 s.", "r²SCAN+rVV10+SOC single point with band energies, 2 runs (14 atoms, 50 k-points): 18 s (bands at 9 k-points) and 20 s (with a search for the band edges over many further k-points) on 16 vCPUs (AMD EPYC).", "Together these used 33 vCPU-minutes."]}}